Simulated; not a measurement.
{"formula": "VMo14Cr", "space_group": "P4/mmm", "property": "plasma frequency and Fermi velocity", "method": {"name": "r²SCAN", "program": "The DFT code and BoltzTraP2 26.3.1", "known_error": "In our tests on 28 metals, its plasma frequencies missed the measured ones by 13% in the median and were mostly too high, most of all in the magnets Fe and FeSn, at 1.7 and 2.6 times the measured."}, "notes": ["BoltzTraP2 interpolated the bands from 9702 irreducible k-points. The sums over the Fermi surface are at 300 K, without spin–orbit coupling. The plasma frequency is Drude's, unscreened. All electrons are taken to have one mean free path λ, which isn't calculated. Correlations that make electrons heavier are left out.", "The remaining notes are on the crystal's structure and ground state.", "r²SCAN puts the magnetic metals Cr, Fe and Co too low in energy beside many of their compounds, so one that has been made can seem unstable, most of all where that element is among its competing phases."], "structure": {"cell": {"a": 6.247, "c": 6.249}, "sites": [["V", "1a", 0, 0, 0], ["Mo", "1b", 0, 0, 0.5], ["Mo", "1d", 0.5, 0.5, 0.5], ["Mo", "2e", 0, 0.5, 0.5], ["Mo", "2f", 0, 0.5, 0], ["Mo", "8r", 0.2507, 0.2507, 0.2468], ["Cr", "1c", 0.5, 0.5, 0]], "relaxed_in": "r²SCAN", "starting_structure": "a calculated one from the Alexandria database"}, "values": {"plasma_frequency_eV": 6.57, "rms_fermi_velocity_1e5_m_per_s": 6.86, "resistivity_times_mean_free_path_1e-16_ohm_m2": 8.77, "lowest_plasma_frequency_eV": 6.53, "highest_plasma_frequency_eV": 6.6, "resistivity_times_mean_free_path_along_best_axis_1e-16_ohm_m2": 8.71, "resistivity_times_mean_free_path_along_worst_axis_1e-16_ohm_m2": 8.9}, "ground_state": {"method": "r²SCAN", "program": "dft", "energy_above_hull_meV_per_atom": 36, "magnetic_order": "none"}, "notes_on_the_results": {"notes": ["The plasma frequency is 6.60 eV in the ab plane and 6.53 along c, with a root mean square of 6.57. On their own k-mesh, these sums have 0.54 states per eV and atom at the Fermi level.", "The resistivity times λ is 8.71 × 10⁻¹⁶ Ω m² in the ab plane and 8.90 along c, with a harmonic mean of 8.77."]}, "run_times": {"this_property": ["r²SCAN single point with band energies, 50 runs (16 atoms, 200 k-points): from 9 s (bands at 42 k-points) to 42 s (bands at 388 k-points) on 16 vCPUs (AMD EPYC), summing to 19 min.", "BoltzTraP2, band interpolation and Boltzmann transport, 5 runs (16 atoms, 13 bands): from 6 s (42 irreducible k-points) to 18 s (1,386 irreducible k-points) on 4 vCPUs (AMD EPYC), summing to 54 s.", "BoltzTraP2, band interpolation and Boltzmann transport, 2 runs (16 atoms, 13 bands): 81 s (3,600 irreducible k-points) and 9.3 min (9,702 irreducible k-points) on 32 vCPUs (AMD EPYC).", "Together these used 11 vCPU-hours."]}}